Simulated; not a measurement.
{"title": "A matched pair for the selective deposition of Mo: MoCl₅, with Si(nPr)Cl₃ as the inhibitor, on W(110) and on Si₃N₄", "precursor": "MoCl₅ [molybdenum pentachloride]", "inhibitor": "Si(nPr)Cl₃ [trichloro(propyl)silane]", "co-reactant": "H₂ [hydrogen]", "series": ["Selective deposition: each precursor, after Si(nPr)Cl₃ [trichloro(propyl)silane], on two surfaces. The first is bare W(110), and the second is amorphous Si₃N₄ with 4.3 NH₂ and 4.3 NH per nm²", "Selective deposition: MoCl₅ [molybdenum pentachloride], after each inhibitor, on two surfaces. The first is bare W(110), and the second is amorphous Si₃N₄ with 4.3 NH₂ and 4.3 NH per nm²"], "method": "Plane-wave PAW DFT, on periodic slabs. Learned potentials quenched any glass and proposed the poses and paths, and r²SCAN+rVV10 refined the lowest, so it gives the structures, bond lengths and charges. The other functionals' energies are single points on those structures, with hybrids only where the slab has a gap. A lower pose or path may exist, and only a few sorts of first reaction were searched. On a layer those were up to three sorts at what is left of the surface, and one attack on the inhibitor.", "known_errors": "Such calculations failed our test of whether they predict a measured selectivity. A kinetic rule, which we fixed beforehand, turned their energies into a call of growth on one surface, on the other, or with no selectivity. It was right for 22 of 50 published cases (44%), where always saying “no selectivity” is right for 25. Of the 25 selective cases it got 6 and had 3 backwards, and it called 9 of the other 25 selective. Where all the functionals agreed it was right for 19 of 38. On 24 further cases it got 11, as does that same guess. This tests the slabs, the energies and that rule together, and says nothing of any one energy's accuracy. The simpler comparisons of rates that are given here weren't tested themselves, and neither they nor the methods' agreement should be read as a forecast of whether or where a film grows. Each surface is one small, ideal patch, which is taken to stay as it is. A rate is that of the most reactive site that was found, however scarce, so a face with few such sites can seem as reactive as one with many. Steps, grain boundaries, dirt, later reactions, the precursor's decomposition in the gas and the growth of nuclei are left out, so a ratio of first steps' rates isn't a film's selectivity. This method's transition states missed our check against measurements: r²SCAN+rVV10 put 18 of 19, mostly of small molecules on silicon and metals, lower against the gas than experiments do, and was off by 0.38 eV on average (76% of their mean size, or 3.7 decades in a rate at 250 °C), and rev-vdW-DF2 by 0.30 eV (59%). A second check judged r²SCAN+rVV10's mean errors by pass marks that we fixed beforehand. Its measurements are mostly of small molecules, and its desorptions mostly of weakly bound ones, near 200 K. The 55 free-energy barriers to desorption from metals were 22% off, mostly too high, which passes, but is no better than guessing one value for all (rev-vdW-DF2 was 30% off, mostly too low, and misses). Without Au and Ag r²SCAN+rVV10's error is 32%, which would miss. The 31 on bare oxides and graphite were 18% off, which passes (rev-vdW-DF2 was 29% off, and misses). The 20 prefactors of desorption were 1.5 decades off, mostly too high, which only just passes, but is no better than guessing one value for all. The 16 free-energy barriers to a first reaction on metals were 26% off, mostly too low, which misses (rev-vdW-DF2 was 26% off, mostly too low, and misses). The 14 free-energy barriers to a layer's decomposition on metals were 51% off, mostly too high, which misses, and is no better than guessing one value for all (rev-vdW-DF2 was 50% off, and misses). The worst was four times too high, in a perfect layer that left its fragments no free site, and 3 more layers gave no value. The 10 chances that a precursor reacts at a collision were 4.2 decades off, too high in 8, which misses, and is no better than guessing one value for all (rev-vdW-DF2 was 4.0 decades off, too high in 8, and misses). About half of those references are our estimates from the dose that saturates a face, whereas the calculation is for its best site. The 12 chances that H₂ or CH₄ reacts at a collision with a metal were 1.6 decades off, too high in 12, which passes (rev-vdW-DF2 was 1.0 decades off, too high in 10, and passes). The 43 full layers' densities were 27% off, which misses. On metals the outcome was right for 42 of 43 molecules that react on heating, and 18 of 27 that leave whole, which misses. Another 5 of its slowest cases hadn't ended. No rate was checked for a precursor of Mo, Ru or Hf, on a native oxide, or for any precursor on a layer. The Si₃N₄ slab isn't in its lowest form. The values here count from the slab as it was prepared, unless they say otherwise.", "definitions": "Energies are electronic ones, in eV, with no zero-point term. A binding energy, a top and a reaction energy count from the surface and the molecule apart, and are negative where they lie lower. A reaction's top is its highest saddle, or what stands in for one, and its products may lie higher still. Its barrier is that top above the whole molecule's bound state, as it's given. No barrier was searched between that state and the gas or a path's start, so the desorption barrier is taken as the binding's size. A reaction's values are those of the site where its path was followed, and its product may lie lower at another. A table of the fastest reaction's rates takes each method's own fastest at each temperature. But on a layer each reaction's way in from the gas was followed too, and gives the top where it's the harder step. A layer's loss counts from the intact layer, with any co-reactant apart. It's that of one of the better-held molecules, so a weaker one may go sooner, and the last ones later. A method that has no value for it is given r²SCAN+rVV10's in the fates. Those and the uptakes are a freshly dosed layer's, before any co-reactant. A star marks what is bound to the surface, and ·H a molecule or ligand that has taken up a hydrogen.", "rates": {"about": "Rates are by transition-state theory, from each named method's energies on r²SCAN+rVV10's structures, with a value for each temperature. The spread is the range of the methods' logarithms. rev-vdW-DF2 and optB88-vdW are close kin, so their agreement shows little. Gases are ideal, with their translation, rigid rotation, symmetry number and spin. Calculated vibrations are r²SCAN+rVV10's harmonic ones, of the whole molecule and of the surface's light atoms that it engages. A small imaginary one counts as real, and any under 50 cm⁻¹ is raised to that. Vibrations from the clean face are r²SCAN+rVV10's harmonic ones for the same sort of state without the inhibitor, so they leave out any entropy that crowding takes. Estimated vibrations come from a rule of ours, which turns a gas's rigid motions into soft vibrations and is fitted to calculated ones, so their prefactors are only typical ones. On 919 calculated states, most of them outside that fit, it misses the free energy's thermal part by 12% on average (about 13-fold in a rate at 280 °C), and by far more with bulky ligands, so it's shifted to match a like calculated state where there is one. Every site is taken to cover 0.2 nm², to match the calculated one, to ignore its neighbours and to trap each molecule that strikes it while it's empty. Desorption follows from that by detailed balance. “At once” marks a constant over kT/h, about 10¹³ s⁻¹, where this theory fails and no spread is given. A reaction's rate is how fast an unreacted site is converted for good, if that were its only reaction. A product can fall back until its by-product leaves, or until a further step uses it up, which is assumed to take a second. Only the time that a site spends unreacted is counted, so a rate can exceed that step's. A reaction with no barrier, whose product lies below the bound molecule, is taken straight from the gas, with no wait as that molecule, so its rate is an upper limit. A layer's group that leaves as a molecule counts as lost only once it's in the gas. The rate includes the wait for a molecule, so it can't exceed the collisions, and methods that all reach that limit may still differ on the barrier. Tunnelling, other conformers and a weakly bound molecule's free gliding are left out, so the spread isn't the whole error. These are single steps on an ideal face, and not rates of growth.", "celsius": [250, 400, 550], "pressures_Pa": {"inhibitor": 100, "co-reactant": 100}}, "surfaces": {"W(110)": {"is": "bare W(110)", "work_function_eV": {"r²SCAN+rVV10": 4.99}}, "Si₃N₄": {"is": "amorphous Si₃N₄ with 4.3 NH₂ and 4.3 NH per nm²", "note": "This is one patch of 1.2 nm² of one glass, whose sites differ from each other and from other patches'. Its top has tetrahedra that share an edge, which may be unusually reactive.", "slab's_band_edges_from_the_vacuum_eV": {"r²SCAN+rVV10": {"highest_filled": -4.53, "lowest_empty": -0.76}, "HSE06-D3(BJ)": {"highest_filled": -5.15, "lowest_empty": -0.75}}}}, "precursor_on_the_clean_surfaces": {"W(110)": {"cell": "1.13 nm², 64 atoms before the gas, 3×3 k-points and 510 eV", "doubts": ["Some of these results are doubtful; see the notes after them."], "whole_molecule": {"held_by": "4 bonds between its Mo and the face's W and 6 bonds between its Cl and the face's W", "shortest_distances_Å": {"its Mo to the face's W": 2.74, "its Cl to the face's W": 2.42}, "its_most_stretched_bond": "Mo–Cl, by 18%", "bader_charge_of_the_bound_molecule_e": -1.73, "binding_energy_eV": {"r²SCAN+rVV10": -6.79, "rev-vdW-DF2": -6.19, "optB88-vdW": -6.05, "spread": "0.74 eV (11%)"}, "vibrations": "calculated", "desorption": {"log10_prefactor_per_second_at_400_C": 18.0, "log10_rate_constant_per_second": {"r²SCAN+rVV10": [-46.1, -31.8, -22.7], "rev-vdW-DF2": [-40.3, -27.3, -19.1], "optB88-vdW": [-39.0, -26.3, -18.2], "spread": [7.1, 5.5, 4.5]}}}, "fastest_reaction_by_r²SCAN+rVV10_at_400_C": {"equation": "MoCl₅ → MoCl₄* + Cl*", "doubts": ["Some of these results are doubtful; see the notes after them."], "sort": "scission of its Mo–Cl bond", "lengths_at_its_top_Å": {"Mo–Cl, parting": 2.69}, "bader_charge_of_the_gas's_atoms_at_its_end_e": -1.92, "vibrations": "calculated", "log10_prefactor_per_second_at_400_C": 12.5, "notes_on_the_results": {"doubts": ["By r²SCAN+rVV10 at 400 °C its product mostly falls back, so its rate rests on the assumed further step, and would be higher if that is quicker, as when its parts move apart on the metal or one of them desorbs."]}}, "notes_on_the_results": {"doubts": ["The search for poses also met a reacted state (MoCl₅ → MoCl₃* + Cl* + Cl*) at about -7.4 eV in r²SCAN+rVV10, below the bound molecule and every product on the surface that is given. No path to it is given, so the molecule may be held more firmly than these values and rates suggest."]}}, "Si₃N₄": {"doubts": ["Some of these results are doubtful; see the notes after them."], "whole_molecule": {"held_by": "1 bond between its Mo and the face's N and 2 hydrogen bonds between its Cl and the face's H", "shortest_distances_Å": {"its Mo to the face's N": 1.88, "its Cl to the face's H": 2.08}, "its_most_stretched_bond": "Mo–Cl, by 10%", "bader_charge_of_the_bound_molecule_e": -0.68, "binding_energy_eV": {"r²SCAN+rVV10": -2.49, "rev-vdW-DF2": -2.27, "optB88-vdW": -2.47, "HSE06-D3(BJ)": -2.83, "spread": "0.56 eV (22%)"}, "vibrations": "calculated", "desorption": {"log10_prefactor_per_second_at_400_C": 18.3, "log10_rate_constant_per_second": {"r²SCAN+rVV10": [-4.3, 0.8, 3.9], "rev-vdW-DF2": [-2.2, 2.4, 5.2], "optB88-vdW": [-4.1, 0.9, 4.1], "HSE06-D3(BJ)": [-7.5, -1.8]}}}, "fastest_reaction_by_r²SCAN+rVV10_at_400_C": {"equation": "N–H* + MoCl₅ → N–MoCl₄* + HCl", "sort": "exchange of its Cl with the face's N–H", "lengths_at_its_top_Å": {"N–H, parting": 3.25, "Mo–Cl, parting": 3.53, "Mo–N, forming": 1.92}, "vibrations": "calculated", "log10_prefactor_per_second_at_400_C": 12.4, "notes_on_the_results": {"doubts": ["At its path's end the HCl has given its proton to another atom, so its desorption energy includes its forming again."]}}, "other_reactions": [{"equation": "MoCl₅ → MoCl₅*, with new covalent bonds", "notes_on_the_results": {"doubts": ["At 400 °C its product mostly falls back."]}}], "notes_on_the_results": {"doubts": ["One of the face's protons moved to, or well towards, another atom under the bound molecule. The binding includes that, and no barrier to it was searched for."]}}}, "inhibitor_on_the_clean_surfaces": {"W(110)": {"cell": "1.13 nm², 64 atoms before the gas, 3×3 k-points and 510 eV", "whole_molecule": {"held_by": "2 bonds between its Cl and the face's W", "shortest_distances_Å": {"its Cl to the face's W": 2.72}, "bader_charge_of_the_bound_molecule_e": -0.12, "binding_energy_eV": {"r²SCAN+rVV10": -1.0, "rev-vdW-DF2": -0.82, "optB88-vdW": -0.89, "spread": "0.18 eV (18%)"}, "vibrations": "calculated", "desorption": {"log10_prefactor_per_second_at_400_C": 17.3, "log10_rate_constant_per_second": {"r²SCAN+rVV10": [8.7, 10.7, 11.9], "rev-vdW-DF2": [10.5, 12.0, 13.0], "optB88-vdW": [9.8, 11.5, 12.5], "spread": [1.8, 1.1]}}}, "fastest_reaction_by_r²SCAN+rVV10_at_400_C": {"equation": "Si(nPr)Cl₃ → SiC₃H₇* + Cl* + Cl* + Cl*", "doubts": ["Its top is the highest structure on the lowest way through all that DFT's search calculated, and may be no true saddle.", "Some of these results are doubtful; see the notes after them."], "sort": "a reaction in which its Si–Cl bond parts", "lengths_at_its_top_Å": {"Si–Cl, parting": 2.11}, "bader_charge_of_the_gas's_atoms_at_its_end_e": -2.1, "reaction_energy_eV": {"r²SCAN+rVV10": -5.73, "rev-vdW-DF2": -5.09, "optB88-vdW": -4.9, "spread": "0.83 eV (14%)"}, "vibrations": "calculated and estimated", "log10_prefactor_per_second_at_400_C": 12.2, "notes_on_the_results": {"doubts": ["An approximate top stands in for its transition state, so its rate is rough.", "Its reaction energy is that of a lower form of the product, to which no way was calculated."]}}, "other_reactions": [{"equation": "Si(nPr)Cl₃ → SiC₃H₇Cl* + Cl* + Cl*, in which further bonds part too", "doubts": ["Some of these results are doubtful; see the notes after them."], "r²SCAN+rVV10": {"reaction_energy_eV": -4.01}, "notes_on_the_results": {"doubts": ["Another proposed path, which might be lower, came to nothing in DFT.", "Bonds other than its own changed too, and the energies include that.", "Its reaction energy is that of a lower form of the product, to which no way was calculated."]}}]}, "Si₃N₄": {"whole_molecule": {"held_by": "no bond or hydrogen bond, going by distances", "shortest_distances_Å": {"its Cl to the face's H": 2.68}, "bader_charge_of_the_bound_molecule_e": -0.02, "binding_energy_eV": {"r²SCAN+rVV10": -0.68, "rev-vdW-DF2": -0.61, "optB88-vdW": -0.82, "ωB97M-V": -0.75}, "vibrations": "calculated", "desorption": {"log10_rate_constant_per_second": {"r²SCAN+rVV10": [12.0, "at once", "at once"], "rev-vdW-DF2": [12.6, "at once", "at once"], "optB88-vdW": [10.6, 12.1, 13.0], "HSE06-D3(BJ)": [10.4, 12.0, 12.9], "ωB97M-V": [11.2, 12.6, "at once"], "spread": [2.2, null, null]}}}, "fastest_reaction_by_r²SCAN+rVV10_at_400_C": {"equation": "N–H* + Si(nPr)Cl₃ → N–Si(nPr)Cl₂* + HCl", "sort": "exchange of its Cl with the face's N–H", "lengths_at_its_top_Å": {"N–H, parting": 1.02, "Si–Cl, parting": 2.15, "Si–N, forming": 2.12}, "vibrations": "calculated", "log10_prefactor_per_second_at_400_C": 10.5}}}, "inhibitor_layers": {"W(110)": {"form": "a layer of SiC₃H₇ and Cl from Si(nPr)Cl₃, held by Si–W bonds (Si(nPr)Cl₃ → SiC₃H₇* + 3 Cl*)", "molecules_in_the_cell": 2, "height_Å": 5.7, "bonds_to_the_face_of_its_largest_fragment": {"Si–W": {"for_each_molecule": 4.0, "mean_Å": 2.63}}, "share_of_the_face_hidden_from_above": 0.71, "widest_opening_from_above_Å": 2.8, "widest_opening_with_one_missing_Å": 6.2, "energy_of_adding_the_first_eV": {"r²SCAN+rVV10": -5.49, "rev-vdW-DF2": -4.98, "optB88-vdW": -4.84, "spread": "0.65 eV (12%)"}, "loss_by_heat": {"equation": "C₃H₇Si* → C₃H₇* + Si*", "doubts": ["Some of these results are doubtful; see the notes after them."], "reaction_energy_eV": {"r²SCAN+rVV10": 1.35, "rev-vdW-DF2": 1.24}, "vibrations": "calculated and estimated", "log10_rate_of_crossing_its_top_per_molecule_per_second": {"r²SCAN+rVV10": [1.8, 3.9], "rev-vdW-DF2": [-0.3, 2.8, 4.7], "optB88-vdW": [-1.0, 2.2, 4.2]}, "notes_on_the_results": {"doubts": ["By r²SCAN+rVV10 at 400 °C its product mostly falls back, so its rate of crossing is an upper limit on its decomposing by this path.", "In C₃H₇Si* → C₃H₇* + Si* nothing was followed to the gas. Its products lie where the path ended, which may be far above their lowest places. So the molecule may decompose nearly as fast as it crosses that top."]}}}, "Si₃N₄": {"form": "a layer of SiC₃H₇Cl₂ from Si(nPr)Cl₃, held by Si–N bonds, in place of some of the face's H (Si(nPr)Cl₃ + H* → SiC₃H₇Cl₂* + HCl)", "doubts": ["Some of these results are doubtful; see the notes after them."], "molecules_in_the_cell": 3, "molecules_per_nm2": 2.6, "height_Å": 5.2, "bonds_to_the_face": {"Si–N": {"for_each_molecule": 1.0, "mean_Å": 1.69}}, "share_of_the_face_hidden_from_above": 0.86, "widest_opening_from_above_Å": 2.5, "widest_opening_with_one_missing_Å": 4.0, "face's_protons_left_in_the_cell": {"N–H": 12}, "energy_of_adding_the_first_eV": {"r²SCAN+rVV10": -0.54, "rev-vdW-DF2": -0.52, "optB88-vdW": -0.7, "HSE06-D3(BJ)": -0.77, "ωB97M-V": -0.68, "spread": "0.25 eV (46%)"}, "loss_by_heat": {"equation": "C₃H₈Cl₂NSi* + H* → C₃H₉Cl₂NSi", "doubts": ["Some of these results are doubtful; see the notes after them."], "reaction_energy_with_the_by_product_in_the_gas_eV": {"r²SCAN+rVV10": 3.14, "rev-vdW-DF2": 2.82, "HSE06-D3(BJ)": 3.37, "ωB97M-V": 3.46}, "vibrations": "calculated", "log10_rate_per_molecule_per_second": {"r²SCAN+rVV10": [-13.1, -7.1, -3.4], "rev-vdW-DF2": [-11.4, -5.8, -2.3], "optB88-vdW": [-12.2, -6.4, -2.8], "HSE06-D3(BJ)": [-13.0, -7.1, -3.3], "ωB97M-V": [-14.1, -7.9, -4.0], "spread": [2.7, 2.1, 1.7]}, "notes_on_the_results": {"doubts": ["The layer is crowded, in that its weakest molecule gains 0.6 eV less than a lone one in r²SCAN+rVV10. Any one molecule's loss can relieve that, so a fast loss may only thin the layer."]}}, "loss_by_H₂": {"equation": "C₃H₇Cl₂Si* + H₂ → C₃H₈Cl₂Si + H*", "doubts": ["Some of these results are doubtful; see the notes after them."], "reaction_energy_with_the_by_product_in_the_gas_eV": {"r²SCAN+rVV10": 1.14, "rev-vdW-DF2": 1.07, "optB88-vdW": 1.37, "HSE06-D3(BJ)": 1.24, "ωB97M-V": 1.33, "spread": "0.30 eV (26%)"}, "vibrations": "calculated", "log10_rate_per_molecule_per_second": {"r²SCAN+rVV10": [-16.1, -11.7, -9.0], "rev-vdW-DF2": [-15.8, -11.6, -8.8], "optB88-vdW": [-16.5, -12.1, -9.3], "HSE06-D3(BJ)": [-15.9, -11.6, -8.9], "ωB97M-V": [-17.7, -13.0]}, "notes_on_the_results": {"doubts": ["A stretch of its way has no located saddle, and a higher one may lie there.", "The layer is crowded, in that its weakest molecule gains 0.6 eV less than a lone one in r²SCAN+rVV10. Any one molecule's loss can relieve that, so a fast loss may only thin the layer."]}}, "notes_on_the_results": {"doubts": ["Its first molecule's energy is -0.54 eV in r²SCAN+rVV10, where the separate calculation of its reactions on the clean face gave -0.04, at another site or in another pose or cell."]}}}, "precursor_on_a_full_layer": {"W(110)": {"note": "These take the layer as given, though r²SCAN+rVV10 doesn't show it to stay at 400 or 550 °C.", "cell": "1.48 nm², with 112 atoms in the slab and its layer, 2×2 k-points and a cutoff of 510 eV", "doubts": ["Some of these results are doubtful; see the notes after them."], "not_searched": ["No further reaction was searched, since in the learned potential the precursor reacts freely with the face itself."], "whole_molecule": {"held_by": "bonding of its Cl to the face's W", "shortest_distances_Å": {"its Cl to the face's W": 2.47}, "height_of_its_Mo_above_the_undisturbed_layer's_highest_heavy_atom_Å": -0.5, "bader_charge_of_the_bound_molecule_e": -1.37, "binding_energy_eV": {"r²SCAN+rVV10": -3.59, "rev-vdW-DF2": -2.87, "optB88-vdW": -3.01, "spread": "0.72 eV (20%)"}, "vibrations": "estimated", "desorption": {"log10_prefactor_per_second_at_400_C": 18.7, "log10_rate_constant_per_second": {"r²SCAN+rVV10": [-15.2, -7.6, -2.8], "rev-vdW-DF2": [-8.2, -2.2], "optB88-vdW": [-9.6, -3.3, 0.7]}}}, "fastest_reaction_by_r²SCAN+rVV10_at_400_C": {"doubts": ["Some of these results are doubtful; see the notes after them."], "sort": "scission of its Mo–Cl bond", "lengths_at_its_top_Å": {"Mo–Cl, parting": 3.19}, "reaction_energy_eV": {"r²SCAN+rVV10": -5.68, "rev-vdW-DF2": -5.29, "optB88-vdW": -5.15, "spread": "0.53 eV (9%)"}, "vibrations": "from the clean face and estimated", "notes_on_the_results": {"doubts": ["A constrained structure stands in for its transition state, so its rate is rough.", "Its top is a structure with its bonds held at the far end of the learned potential's path, which was still rising there.", "The search moved inhibitors by up to 2.9 Å across the face, and the energies include that. No barrier to those moves was calculated, so the layer may block more than this shows.", "Other bonds changed too, or an inhibitor was pushed up, and the energies include that."]}}, "other_reactions": [{"equation": "MoCl₅ → its products* (Mo–Cl parted)", "doubts": ["Some of these results are doubtful; see the notes after them."], "r²SCAN+rVV10": {"reaction_energy_eV": -2.9}, "notes_on_the_results": {"doubts": ["No barrier was found.", "At 400 °C its product mostly falls back.", "That nothing hinders its way from the gas is the learned potential's finding alone.", "The search moved inhibitors by up to 1.7 Å across the face, and the energies include that. No barrier to those moves was calculated, so the layer may block more than this shows."]}}], "notes_on_the_results": {"doubts": ["The search moved inhibitors by up to 2.9 Å across the face, and the energies include that. No barrier to those moves was calculated, so the layer may block more than this shows."]}}, "Si₃N₄": {"not_searched": ["The clean face's reaction MoCl₅ → MoCl₅*, with new covalent bonds wasn't searched here."], "whole_molecule": {"held_by": "no bond or hydrogen bond, going by distances", "shortest_distances_Å": {"its Mo to an inhibitor's Cl": 3.88}, "height_of_its_Mo_above_the_undisturbed_layer's_highest_heavy_atom_Å": 0.2, "bader_charge_of_the_bound_molecule_e": -0.25, "binding_energy_eV": {"r²SCAN+rVV10": -0.76, "rev-vdW-DF2": -0.67, "optB88-vdW": -0.95, "HSE06-D3(BJ)": -0.71, "spread": "0.28 eV (37%)"}, "vibrations": "estimated", "desorption": {"log10_prefactor_per_second_at_400_C": 16.5, "log10_rate_constant_per_second": {"r²SCAN+rVV10": [10.6, 11.9, 12.8], "rev-vdW-DF2": [11.4, 12.6, "at once"], "optB88-vdW": [8.7, 10.5, 11.6], "HSE06-D3(BJ)": [11.1, 12.3, 13.1], "spread": [2.7, 2.1, null]}}}}}, "precursor_on_a_layer_with_one_molecule_missing": {"W(110)": {"note": "These take the layer as given, though r²SCAN+rVV10 doesn't show it to stay at 400 or 550 °C.", "cell": "1.48 nm², with 98 atoms in the slab and its layer, 2×2 k-points and a cutoff of 510 eV", "doubts": ["Some of these results are doubtful; see the notes after them."], "not_searched": ["No further reaction was searched, since in the learned potential the precursor reacts freely with the face itself."], "whole_molecule": {"held_by": "bonding of its Mo to the face's W and bonding of its Cl to the face's W", "shortest_distances_Å": {"its Mo to the face's W": 2.73}, "height_of_its_Mo_above_the_undisturbed_layer's_highest_heavy_atom_Å": -2.1, "bader_charge_of_the_bound_molecule_e": -1.83, "binding_energy_eV": {"r²SCAN+rVV10": -6.73, "rev-vdW-DF2": -6.16, "optB88-vdW": -6.07, "spread": "0.66 eV (10%)"}, "vibrations": "estimated", "desorption": {"log10_prefactor_per_second_at_400_C": 18.7, "log10_rate_constant_per_second": {"r²SCAN+rVV10": [-45.5, -31.1, -22.1], "rev-vdW-DF2": [-39.9, -26.8, -18.6], "optB88-vdW": [-39.0, -26.2, -18.0], "spread": [6.5, 4.9, 4.1]}}}, "fastest_reaction_by_r²SCAN+rVV10_at_400_C": {"equation": "MoCl₅ → its products* (Mo–Cl parted)", "doubts": ["Some of these results are doubtful; see the notes after them."], "sort": "the reaction of a pose as DFT relaxed it", "reaction_energy_eV": {"r²SCAN+rVV10": -7.09, "rev-vdW-DF2": -6.53, "optB88-vdW": -6.46, "spread": "0.63 eV (9%)"}, "vibrations": "estimated", "notes_on_the_results": {"doubts": ["No barrier was found on the path to its product, so its rate is an upper limit.", "That nothing hinders its way from the gas is the learned potential's finding alone.", "The search moved inhibitors by up to 1.8 Å across the face, and the energies include that. No barrier to those moves was calculated, so the layer may block more than this shows."]}}, "other_reactions": [{"equation": "MoCl₅ → MoCl₄* + Cl*, where the product has changes beyond this equation (1 more Cl parted from the Mo)", "doubts": ["Some of these results are doubtful; see the notes after them."], "r²SCAN+rVV10": {"reaction_energy_eV": -7.19}, "notes_on_the_results": {"doubts": ["The search moved inhibitors by up to 1.8 Å across the face, and the energies include that. No barrier to those moves was calculated, so the layer may block more than this shows.", "Other bonds changed too, or an inhibitor was pushed up, and the energies include that."]}}], "notes_on_the_results": {"doubts": ["The search moved inhibitors by up to 1.6 Å across the face, and the energies include that. No barrier to those moves was calculated, so the layer may block more than this shows."]}}, "Si₃N₄": {"not_searched": ["The clean face's reaction MoCl₅ → MoCl₅*, with new covalent bonds wasn't searched here."], "whole_molecule": {"held_by": "bonding of its Mo to the face's N and hydrogen bonding of its Cl to the face's H", "shortest_distances_Å": {"its Cl to the face's H": 2.32, "its Mo to the face's N": 2.3}, "bader_charge_of_the_bound_molecule_e": -0.22, "binding_energy_eV": {"r²SCAN+rVV10": -0.76, "rev-vdW-DF2": -0.54, "optB88-vdW": -0.82, "HSE06-D3(BJ)": -0.99, "spread": "0.45 eV (59%)"}, "vibrations": "estimated", "desorption": {"log10_rate_constant_per_second": {"r²SCAN+rVV10": [12.2, "at once", "at once"], "rev-vdW-DF2": ["at once", "at once", "at once"], "optB88-vdW": [11.7, "at once", "at once"], "HSE06-D3(BJ)": [12.0, "at once"]}}}}}, "comparison": {"about": "These are calculated steps on ideal slabs, and no forecast of whether or where a film grows, even where the methods agree. A rule that we built on such steps called 22 of 50 published cases of selective deposition rightly (44%), where always saying “no selectivity” gets 25. What follows comes from the same states as the rates above. The precursor's uptake is how often an empty site gains it for at least a second. Where the bound molecule stays that long, every collision is assumed to count, less any that a calculated saddle before that state turns back. Otherwise it's the collisions times the chance of its likeliest reaction that leaves its central atom there. It has a range where a product can fall back or carry that atom off, or where the whole molecule, if it ignored its neighbours, would fill most sites but leaves within a second, as the further step that uses that state up takes a second or no time. Where r²SCAN+rVV10 has a by-product leave within that second, its calculated exit is the further step, and gives no range. By our own criterion the inhibitor stays where a lone molecule takes the layer's form within 100 s at 100 Pa, and then can't return to the gas within a second. A form that loses an H to a metal, or an acidic one to a bare metallic nitride's N or a metal's adsorbed O (whose hop to the metal is assumed), stays instead unless it's over 0.2 eV uphill in free energy, with that H adsorbed or gone as H₂ at 0.1 Pa, and always where we lack the H's energy. The layer is then taken to be complete, unless heat removes one of its molecules, or takes one over the top of a scission on a metal (other than a β hydrogen's), within a second, which may only thin it, and the precursor then has no rate. Nor has it where a form that wouldn't last crosses such a top, or loses one of two fragments other than H, sooner than it returns to the gas. Otherwise, where no form stays the surface is taken to be clean, though a few molecules may still break there, and where only another form does, whose layer wasn't calculated, the precursor has no rate. A layer is full by our own cut-off on what a further molecule gains, and a missing molecule's site is as it was before the inhibitor came. Further bonds, cross-links and reactions of a molecule's leftover ligands are left out, and only a few sorts of loss were searched. A form that has given off a by-product is assumed not to return, though on a hydroxylated oxide it might, by taking a neighbouring OH's proton.", "the_inhibitor's_fate": {"W(110)": {"r²SCAN+rVV10": ["stays", "thins or decomposes", "thins or decomposes"], "rev-vdW-DF2": ["stays", "thins or decomposes", "thins or decomposes"], "optB88-vdW": ["stays", "thins or decomposes", "thins or decomposes"]}, "Si₃N₄": {"r²SCAN+rVV10": ["stays", "stays", "stays"], "rev-vdW-DF2": ["stays", "stays", "stays"], "optB88-vdW": ["stays", "stays", "stays"], "HSE06-D3(BJ)": ["stays", "stays", "stays"], "ωB97M-V": ["stays", "stays", "stays"]}}, "log10_of_the_precursor's_uptake_on_W(110)_over_that_on_Si₃N₄": {"without the inhibitor": {"r²SCAN+rVV10": [0.0, 0.1, 0.5], "rev-vdW-DF2": [0.0, 0.5, "0.4 to 1.4"], "optB88-vdW": [0.0, 0.0]}}, "at_400_C": {"the inhibitor": "By r²SCAN+rVV10, on W(110) the inhibitor thins or decomposes, and on Si₃N₄ it stays. On W(110) the inhibitor's own barrier is rough, as its top is no saddle. On W(110) heat breaks up a better-held molecule of the layer in very roughly 10^-2 s (C₃H₇Si* → C₃H₇* + Si*, +1.3 eV), though its fragments may rejoin. What that leaves can differ from the calculated gap. On Si₃N₄ each of its molecules keeps a reactive group on its Si, whose further reactions are left out.", "without the inhibitor": "By r²SCAN+rVV10, on W(110) the precursor binds by 6.8 eV and stays, and is assumed to be taken up at every collision, which is an upper limit, as any barrier on its way in is left out. On Si₃N₄ the precursor is taken up by reacting (N–H* + MoCl₅ → N–MoCl₄* + HCl), at about 10^4 s⁻¹. On Si₃N₄ that uptake is an empty site's, but most sites hold the whole molecule, and so react at about 10^2 s⁻¹. Its calculated uptake is within tenfold on the two by all 3 methods. It's over 1 s⁻¹ on both by all 3 methods."}}, "run_times": {"about": "Measured hours of all the calculations that this pair draws on, most of which other records share. A card is a GPU.", "programs": ["dft", "dft", "PET-MAD-S 1.6.0", "simple-dftd3 1.7"], "r²SCAN+rVV10": {"core_hours": 962.89, "card_hours": 0.75}, "rev-vdW-DF2": {"core_hours": 115.14}, "optB88-vdW": {"core_hours": 110.92}, "HSE06-D3(BJ)": {"core_hours": 39.74, "card_hours": 0.12}, "ωB97M-V": {"core_hours": 49.79, "card_hours": 0.13}, "searches, and other runs": {"core_hours": 431.11, "card_hours": 0.17}}}